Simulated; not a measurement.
{"formula": "CaAuBi2", "space_group": "I4/mmm", "property": "electric field gradients and quadrupole couplings", "method": {"name": "r²SCAN+rVV10", "program": "dft", "known_error": "These runs use's own PAW data, which differ from the ground state's."}, "notes": ["Spin–orbit coupling is left out, which can move the gradients at and beside Au and Bi. In our tests it moved some heavy elements' by next to nothing, and Bi's in Bi₂Se₃ by over half."], "caution": "Some of these results are doubtful; see the notes after them.", "structure": {"cell": {"a": 4.651, "c": 19.431}, "sites": [["Ca", "4e", 0, 0, 0.1353], ["Au", "4d", 0, 0.5, 0.25], ["Bi", "4c", 0, 0.5, 0], ["Bi", "4e", 0, 0, 0.345]], "relaxed_in": "r²SCAN+rVV10", "starting_structure": "a calculated one from the Alexandria database"}, "values": {"sites": {"Ca": {"Vzz_1e21_V_per_m2": -0.15, "asymmetry": 0.0, "isotope": "43Ca", "quadrupole_coupling_size_MHz": 0.149, "highest_NQR_line_MHz": 0.032}, "Au": {"Vzz_1e21_V_per_m2": -2.3, "asymmetry": 0.0, "isotope": "197Au", "quadrupole_coupling_size_MHz": 30.4, "highest_NQR_line_MHz": 15.2}, "Bi1": {"Vzz_1e21_V_per_m2": -41.5, "asymmetry": 0.86, "Vzz_axis": "along c", "isotope": "209Bi", "quadrupole_coupling_size_MHz": 424, "highest_NQR_line_MHz": 66.1}, "Bi2": {"Vzz_1e21_V_per_m2": 37.8, "asymmetry": 0.0, "Vzz_axis": "along c", "isotope": "209Bi", "quadrupole_coupling_size_MHz": 386, "highest_NQR_line_MHz": 64.3}}}, "ground_state": {"method": "r²SCAN+rVV10", "program": "dft", "energy_above_hull_meV_per_atom": 100, "magnetic_order": "none"}, "notes_on_the_results": {"notes": ["The gradients are for atoms at rest. Vzz is the tensor's principal value of largest size. A coupling is the size of eQVzz/h, for the isotope's tabulated quadrupole moment Q (Stone, IAEA, INDC(NDS)-0833, 2021, and for Bi arXiv:2503.19488). A site's number counts its element's sites in the structure's order.", "By Löwdin's projections in the DFT code, Bi1's p orbital along the axis of Vzz holds 1.28 electrons, and the two across it 1.03 each on average; Bi2's p orbital along the axis of Vzz holds 1.08 electrons, and the two across it 1.24 each on average. These counts move charge from anions to cations, so they compare only between sites with like neighbours, and to about 0.03 electron. In our tests such counts followed large changes of a gradient, but not always those of about 10%.", "The gradient at Au is less sure than the known error says. Those of linear gold(I) were 11 to 38% too small, and those of square-planar gold(III) up to 1.9 mm/s off, most of all where the measured one is near zero.", "At Ca and Au, a coarser mesh of k-points may change the gradient by up to a quarter, or by 0.04 × 10²¹ V/m² where it is small.", "Where the asymmetry is near 1, Vzz's sign and axis say little.", "The remaining notes are on the crystal's structure and ground state.", "Spin–orbit coupling takes the ground state's density of states at the Fermi level from 0.47 to 0.33 per eV per atom."]}, "run_times": {"this_property": ["r²SCAN+rVV10 single point with electric field gradients (8 atoms, 1,944 k-points): 85 s on 4 vCPUs (Intel Xeon).", "r²SCAN+rVV10 single point with electric field gradients on a coarser k-mesh as a check (8 atoms, 1,125 k-points): 31 s on 4 vCPUs (Intel Xeon).", "r²SCAN+rVV10 single point (8 atoms, 512 k-points): 37 s on 4 vCPUs (AMD EPYC).", "Together these used 10 vCPU-minutes."]}}